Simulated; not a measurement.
{"formula": "TiNb2V2B6", "space_group": "Cmmm", "property": "relaxed structure and formation energy", "method": {"name": "r²SCAN", "program": "dft", "known_error": "On alloys and other crystals with few anions or none in our tests, it missed measured formation enthalpies by 0.05 eV per atom and volumes by 1.5% on average. Its competing phases and elements may have used any of our builds. Put on one zero, their energies agreed within 0.13 meV per atom in nine of ten, but about one magnetic run in fifty ended in another state."}, "notes": ["A learned potential took the relaxation's first steps, and DFT finished it. No distortion of lower symmetry was looked for, except any that an order of spins or orbitals brings, so the crystal may be unstable against one.", "The hull is built from a list of measured and predicted phases of these elements, in the same method. Most of those were relaxed by a learned potential and then loosely by DFT, which in a few left the potential's cell as it was.", "In our tests the cohesive energies of 22 transition metals missed by 0.4 eV per atom on average, and a compound carries its elements' errors in proportion.", "The states at the Fermi level are averaged over about 0.1 eV.", "A label such as B1 counts that element's sites, in the structure's order.", "The formation energy is relative to ω-Ti (lower in r²SCAN than its usual form), bcc Nb, bcc V and α-rhombohedral B.", "Our list of phases has no other structure of this formula, so none was compared."], "values": {"formation_energy_eV_per_atom": -0.903, "energy_above_hull_meV_per_atom": 44, "cohesive_energy_eV_per_atom": 6.72, "band_gap_eV": 0.0, "states_at_fermi_level_per_eV_per_atom": 0.22, "unenhanced_sommerfeld_coefficient_mJ_per_K2_per_mol_of_atoms": 0.51, "density_g_per_cm3": 6.18, "volume_Å3_per_atom": 9.78, "magnetic_order": "none", "dimensions_of_bonding": 3, "is_polar": false, "nearest_neighbours_Å": {"B–B": 1.76, "V–B": 2.25, "Nb–B": 2.35, "Ti–B": 2.38}, "neighbours": {"Ti": "12 B (8 at 2.38 and 4 at 2.41 Å), 4 V at 2.90 Å and 4 Ti (2 at 3.06 and 2 at 3.18 Å)", "Nb": "7 B (4 at 2.35, 2 at 2.40 and 1 at 2.42 Å), 4 V at 2.82 Å and 6 Nb (2 at 3.02, 2 at 3.06 and 2 at 3.18 Å)", "V": "7 B (2 at 2.25, 4 at 2.30 and 1 at 2.56 Å), 4 Nb at 2.82 Å, 2 Ti at 2.90 Å and 4 V (2 at 3.06 and 2 at 3.18 Å)", "B1": "2 B at 1.83 Å (114° apart), 6 Nb (4 at 2.35 and 2 at 2.40 Å) and 1 V at 2.56 Å", "B2": "2 B at 1.79 Å (118° apart), 4 V at 2.30 Å, 2 Ti at 2.41 Å and 1 Nb at 2.42 Å", "B3": "3 B (1 at 1.76 and 2 at 1.79 Å), 2 V at 2.25 Å and 4 Ti at 2.38 Å"}, "lowest_mixture_of_other_formulas": [{"formula": "NbB", "space_group": "Cmcm", "share_of_atoms": 0.364, "formation_energy_eV_per_atom": -0.851, "structure_is_from": "the Materials Project"}, {"formula": "VB", "space_group": "Cmcm", "share_of_atoms": 0.364, "formation_energy_eV_per_atom": -0.917, "structure_is_from": "the Materials Project"}, {"formula": "TiB2", "space_group": "P6/mmm", "share_of_atoms": 0.273, "formation_energy_eV_per_atom": -1.115, "structure_is_from": "the Materials Project"}], "energy_above_that_mixture_meV_per_atom": 44}, "structure": {"cell": {"a": 3.059, "b": 22.099, "c": 3.184}, "sites": [["Ti", "2a", 0, 0, 0], ["Nb", "4j", 0, 0.1911, 0.5], ["V", "4i", 0, 0.3883, 0], ["B", "4i", 0, 0.2725, 0], ["B", "4j", 0, 0.0818, 0.5], ["B", "4j", 0, 0.4602, 0.5]], "relaxed_in": "r²SCAN", "before_relaxation": {"source": "a calculated one from the Open Quantum Materials Database", "space_group": "Cmmm", "cell": {"a": 3.064, "b": 22.169, "c": 3.189}, "sites": [["Ti", "2a", 0, 0, 0], ["Nb", "4j", 0, 0.1908, 0.5], ["V", "4i", 0, 0.3884, 0], ["B", "4i", 0, 0.2724, 0], ["B", "4j", 0, 0.0815, 0.5], ["B", "4j", 0, 0.4602, 0.5]]}}, "notes_on_the_results": {"notes": ["No lower state came from starting with parallel or opposed spins."]}, "run_times": {"relaxation_and_ground_state": ["The learned potential PET-OMat, first guess at the structure, which DFT may not use (11 atoms): 9 s on 4 vCPUs (AMD EPYC).", "r²SCAN single point, 7 runs (11 atoms): from 10 s (432 k-points, light settings) to 25 s (432 k-points, spin-polarised, light settings) on 4 vCPUs (AMD EPYC), summing to 1.8 min.", "r²SCAN single point, 5 runs: from 7 s (11 atoms, 960 k-points) to 18 s (22 atoms, 216 k-points, spin-polarised, light settings) on 16 vCPUs (AMD EPYC), summing to 73 s.", "r²SCAN relaxation (11 atoms, 480 k-points, 6 steps): 11 s on 16 vCPUs (AMD EPYC).", "r²SCAN single point with band energies (11 atoms, 540 k-points, bands at 463 k-points): 13 s on 16 vCPUs (AMD EPYC).", "Together these used 34 vCPU-minutes."]}}